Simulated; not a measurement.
{"formula": "GeIrSe", "space_group": "P2_1", "property": "point defect", "of": {"defect": "I on Se's site", "site": ["Se", "2a", 0.1539, 0.7529, 0.6243]}, "method": {"name": "DD-RSH-CAM supercell at one k-point, with the atoms held where r²SCAN left them after a search in PBEsol, and corrected for its size", "program": "VASP 6.6.1, with our DFT code for the band gap and the permittivities, our DFT code for the step to the valence-band top, and pydefect 0.10.1 for the correction", "known_error": "Seventeen donors' levels were 0.19 eV from measured ones on average, but the six deeper than 0.1 eV were 0.4 off and the worst 1.7. Any check of this hybrid's levels against measurement, here or in the notes, used r²SCAN's step from the supercell's highest filled level to the valence-band top. None was repeated with the hybrid's own step, which is used here. That step is calculated in our DFT code, and is taken to be the same in VASP."}, "notes": ["Charges from +1 to −1 were calculated, in a supercell of 72 atoms whose images lie 11.5 Å apart. There, at one mean-value k-point, away from Γ, VASP relaxed eleven defect structures with PBEsol, and then, with r²SCAN, the best at each charge that the defect held. A relaxation stops, often at its first step in the second functional, once it is predicted to gain under 4 meV more in the first or 8 meV in the second, and that gain is counted. One that runs out of steps may have up to 50 meV left. The size correction (after Kumagai and Oba) uses a static permittivity of 24 to 25 by axis. Of two sites it is on the one that is lowest at a charge of +1, by 0.22 eV in PBEsol. Its other charges were started only there, and on another site its levels may differ.", "Only the nearest neighbours are listed, so longer bonds may be left out.", "The remaining notes are on the crystal's structure and ground state.", "With spin–orbit coupling a gap in r²SCAN is usually too narrow, so it needn't be nearer the real one than the gap without."], "caution": "Some of these results are doubtful; see the notes after them.", "values": {"host_band_gap_eV": 1.15, "stable_charges": [1, 0], "further_charges_may_be_stable": true, "transition_levels": [{"charges": "+1/0", "above_valence_band_eV": null, "below_conduction_band_eV": null}]}, "structure": {"cell": {"a": 6.167, "b": 6.13, "c": 6.267, "beta": 113.92}, "sites": [["Ge", "2a", 0.1481, 0, 0.1285], ["Ge", "2a", 0.345, 0.494, 0.4279], ["Ir", "2a", 0.2708, 0.139, 0.5432], ["Ir", "2a", 0.2771, 0.64, 0.0442], ["Se", "2a", 0.1539, 0.7529, 0.6243], ["Se", "2a", 0.3368, 0.2591, 0.9382]], "relaxed_in": "r²SCAN", "starting_structure": "a calculated one from the Alexandria database"}, "ground_state": {"method": "r²SCAN", "program": "our DFT code", "energy_above_hull_meV_per_atom": 43, "magnetic_order": "none"}, "notes_on_the_results": {"notes": ["VASP then ran DD-RSH-CAM on three of the defect's structures and on the perfect cell, with the atoms held. Those are the states that were stable in r²SCAN or might become so, and the hybrid hasn't tested any other charge. The valence-band top is the perfect cell's highest level, moved by DD-RSH-CAM's own step from its k-point to the true top, and the gap of 1.1 eV is DD-RSH-CAM's by our DFT code. These values leave out spin–orbit coupling, which narrows the ground state's gap by 0.14 eV. The step from the perfect cell's highest filled level to the valence-band top is 0.09 eV, by two DD-RSH-CAM runs in our DFT code on r²SCAN's structures: the perfect supercell at its one k-point, and the crystal's own cell on a k-mesh. Having only one k-point shifts that level, usually downwards through the exact exchange, and counting the step from it cancels that error. DD-RSH-CAM's share of exact exchange falls from 100% at short range to 6% at long range, which is the inverse of the crystal's electronic permittivity, and is half way between at 0.3 Å. Where a band edge is made of d levels whose shell isn't full, DD-RSH-CAM's gap can be far too wide: by 1 to 3 eV in the monoxides from MnO to NiO (Liu et al., 2020, J. Phys.: Condens. Matter 32, 015502). In our tests it is 0.7 eV too wide in TiO₂, whose shell is empty, and in LiCoO₂, whose cobalt has no moment, it is 6.5 eV where HSE06 gives 4.2.", "A carrier is widely spread in the hybrid. In so small a cell its exchange with itself and the size correction then make its level too deep, so that isn't settled.", "A charge of −1 isn't counted, since its last carriers are probably the band's own, which only so small a cell holds near the defect.", "As the Fermi level rises through the gap, the defect's charge seems to go from +1 to 0, then −1. (+1/0) isn't settled, and came out 0.92 eV above the valence-band top and 0.23 eV below the conduction-band bottom. (0/−1) isn't settled, and came out 1.13 eV above the valence-band top and 0.01 eV below the conduction-band bottom.", "Counting from the valence-band top, the study from r²SCAN's energies, in HSE06's gap of 1.4 eV, has (+1/0) at 1.24 eV. That puts (+1/0) 0.11 eV below HSE06's conduction-band bottom.", "At a charge of +1, it has 3 Ir at 2.58 to 2.65 Å and 1 Ge at 2.77 Å, where Se had 3 Ir at 2.49 to 2.58 Å and 1 Ge at 2.57 Å. At a charge of 0, with one unpaired electron and 59% of the atoms' spin on two Ir and one Se, it has 3 Ir at 2.61 to 2.65 Å and 1 Ge at 2.76 Å, where Se had 3 Ir at 2.49 to 2.58 Å and 1 Ge at 2.57 Å. At a charge of −1, it has 3 Ir at 2.62 to 2.70 Å and 1 Ge at 2.74 Å, where Se had 3 Ir at 2.49 to 2.58 Å and 1 Ge at 2.57 Å.", "At a charge of 0 and −1 a carrier has a wide orbital, which in so small a cell gains up to 0.10 eV too much by exchange with itself, so it may be bound that much less.", "This method has missed carriers that trap themselves on low-spin Co in its oxides, so it may miss one on Ir here, and a level near a band edge may in truth be deeper. At a charge of −1 the extra electrons spread widely from each of the search's usual starting structures that settled in PBEsol, whose conduction band lies too low. So four distorted starting structures were relaxed again at a k-point where that band lies 0.14 eV higher. None gave a settled structure with those electrons localised in the gap. A DX centre isn't ruled out.", "The remaining notes are on the crystal's structure and ground state.", "The crystal lies 43 meV per atom above another structure of this formula, one built by analogy with a form of IrGeAs, in space group P2_1/c.", "At its size, the gap in r²SCAN is typically 20 to 40% too narrow, by our tests, and can be under half the real one."]}, "run_times": {"this_property": ["Our DFT code, r²SCAN DFPT permittivity and Born charges with their ground state (12 atoms, 5×5×5 k-mesh, further k-points of its own for the field's response): 2.0 min on 16 vCPUs (Intel Xeon).", "Our DFT code, RPA@r²SCAN dielectric matrix at one q-point with its ground state (12 atoms, 4 k-points, 903 empty bands, 150 eV screening cutoff): 26 s on 16 vCPUs (AMD EPYC).", "Our DFT code, DD-RSH-CAM single point (12 atoms, 72 k-points): 3.8 min on 16 vCPUs (Intel Xeon).", "Our DFT code, DD-RSH-CAM's screened stand-in single point with band energies (12 atoms, 72 k-points, bands at 7 k-points): 5.1 min on 16 vCPUs (Intel Xeon).", "Our DFT code, r²SCAN single point (12 atoms, 48 k-points): 11 s on 4 vCPUs (AMD EPYC).", "Our DFT code, HSE06 single point with band energies (12 atoms, 72 k-points, bands at 7 k-points): 3.8 min on 16 vCPUs (AMD EPYC).", "Our DFT code, r²SCAN single point with band energies (12 atoms, 96 k-points, bands at 4 k-points): 20 s on 4 vCPUs (AMD EPYC).", "Our DFT code, r²SCAN DFPT Γ-point phonons, permittivity and Born charges with their ground state (12 atoms, 5×5×5 k-mesh, further k-points of its own for the field's response): 2.1 min on 16 vCPUs (AMD EPYC).", "pydefect, finite-size charge corrections, 13 runs: 2 to 3 s each on 4 vCPUs (AMD EPYC), summing to 37 s.", "Our DFT code, DD-RSH-CAM single point of the perfect supercell for the step to the valence-band top (72 atoms, 1 k-point): 44 s on 16 vCPUs (Intel Xeon).", "Our DFT code, DD-RSH-CAM single point with band edges for the step to the valence-band top (12 atoms, 100 k-points): 47 s on 16 vCPUs (Intel Xeon).", "Its runs, timed or not, include those on the perfect crystal, and the semilocal search for the defect's structures."]}}